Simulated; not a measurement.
{"formula": "BaNiSn3", "space_group": "Pmn2_1", "property": "orbital make-up of the electronic states", "method": {"name": "r²SCAN, with Löwdin's projections of the states", "program": "our DFT code", "known_error": "In our tests on 61 crystals, our DFT code and VASP agreed within 0.05 eV on a centre and 1 point on a share nine times in ten, but another choice of orbitals often changes a share by 10 to 60% of itself, and typically moves a centre by 0.1 eV, or by 0.3 for an early metal's d and 0.7 for a metal's p."}, "notes": ["Our DFT code projects the states on free atoms' orbitals, made orthogonal by Löwdin's method, and our own script averages over energy, so counts and shares are approximate.", "A shell's centre is the mean energy of the middle 80% of its filled states, over all its element's atoms, and its marks are the means around their 10% and 90% points. Its count includes its share of the bonds, so a formally empty shell has one too.", "Energies are from the Fermi level, and states are counted down to −12 eV, or −17 for Ba 5p, Sn 5s and Sn 5p. A shell may have gaps between its marks, so its centre is a mean and needn't be a level. Weight in a distant band can pull a mark far out, and the centre too.", "Densities of states are of both spins, and are converged to about 5%, except beside narrow peaks and in dips. Those at the Fermi level are averaged over about 0.1 eV, so beside a steep edge they take in its tail.", "The rest of the states lies in shells that aren't named, such as most elements' outer s, or in no orbital, as between the atoms. Most metals' empty p shells aren't projected on, so their neighbours' counts and shares take in part of that weight.", "The empty d shell of Ba is projected on for the shares, and not for the counts.", "The d shell of Ba is wide enough to take in part of the neighbours' states, so its weight at the Fermi level can be too high.", "These states are calculated without spin–orbit coupling, which would split Ba 5p and Sn 5p.", "The remaining notes are on the crystal's structure and ground state.", "Another structure of this formula, one from the Materials Project in space group I4mm, lies 86 meV per atom below the crystal."], "values": {"filled_shells": {"Ba 5p": {"electrons_per_atom": 6.0, "centre_eV": -13.72, "lower_mark_eV": -13.9, "upper_mark_eV": -13.0}, "Ni 3d": {"electrons_per_atom": 8.9, "centre_eV": -2.07, "lower_mark_eV": -3.0, "upper_mark_eV": -1.1}, "Sn 5s": {"electrons_per_atom": 1.6, "centre_eV": -7.1, "lower_mark_eV": -9.3, "upper_mark_eV": -3.4}, "Sn 5p": {"electrons_per_atom": 2.9, "centre_eV": -2.46, "lower_mark_eV": -6.7, "upper_mark_eV": -0.6}}, "states_at_the_fermi_level_per_eV_per_atom": 0.28, "mean_states_per_eV_per_atom_in_ranges_from_the_fermi_level": {"−1.5 to 0 eV": 0.72, "−0.3 to 0 eV": 0.39, "0 to 0.3 eV": 0.3, "0 to 1.5 eV": 0.46}, "shares_at_the_fermi_level_percent": {"Sn 5p": 56, "Ni 3d": 16, "Ba 5d": 14, "Sn 5s": 9, "the rest": 5}, "states_at_the_fermi_level_per_eV_per_atom_of_its_element": {"Ba 5d": 0.19, "Ni 3d": 0.22, "Sn 5s": 0.044, "Sn 5p": 0.26}}, "structure": {"cell": {"a": 6.726, "b": 6.599, "c": 6.138}, "sites": [["Ba", "2a", 0, 0.1262, 0], ["Ni", "2a", 0, 0.5902, 0.2501], ["Sn", "2a", 0, 0.8145, 0.5686], ["Sn", "4b", 0.2441, 0.3592, 0.4538]], "relaxed_in": "r²SCAN", "starting_structure": "a calculated one from the Alexandria database"}, "ground_state": {"method": "r²SCAN", "program": "our DFT code", "energy_above_hull_meV_per_atom": 96, "magnetic_order": "none"}, "notes_on_the_results": {"notes": ["Within 1.5 eV of the Fermi level the density of states, per eV and atom and averaged over about 0.1 eV, is highest (1.38) at −1.40 eV. Within 1.5 eV of the Fermi level it is lowest (0.22) at +0.05 eV."]}, "run_times": {"this_property": ["Our DFT code, r²SCAN single point with density of states, 2 runs (10 atoms, 6×6×6 k-mesh, 1,100-point k-mesh for the density of states): 94 s to 1.9 min each on 16 vCPUs (Intel Xeon).", "Of these, the runs added for the analysis of the shells (methods run: r²SCAN) used 30 vCPU-minutes.", "Of these, the runs added for the analysis of the Fermi level (methods run: r²SCAN) used 25 vCPU-minutes.", "A calculation may also rest on runs that weren't added for it."]}}